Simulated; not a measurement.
{"formula": "C10H12F2O2S", "space_group": "P2_1", "property": "relaxed structure and formation energy", "method": {"name": "r²SCAN+rVV10", "program": "dft", "known_error": "On molecular and organic crystals with hydrogen in our tests, none with a Hubbard U, it put 14 formation energies 0.1 eV per atom below their measured enthalpies, and made volumes 5% too small, on average. Its competing phases and elements may have used any of our builds. Put on one zero, their energies agreed within 0.13 meV per atom in nine of ten, but about one magnetic run in fifty ended in another state."}, "notes": ["The hull is built from a list of measured and predicted phases of these elements, in the same method. Most of those were relaxed by a learned potential and then loosely by DFT, which in a few left the potential's cell as it was.", "The formation energy leaves out zero-point energy, which matters with so much hydrogen.", "The cohesive energy is relative to free atoms, and not to free molecules.", "An organic compound can lie far above the hull and still keep, since its bonds change only over high barriers.", "The groups are judged by their atoms' distances, and leave out bonds to metals.", "A label such as C1 counts that element's sites, in the structure's order.", "The formation energy is relative to graphite, H₂ molecules, O₂ molecules, orthorhombic S₈ and F₂ molecules.", "Our list of phases has no other structure of this formula, so none was compared.", "In a crystal of molecules, the gap in r²SCAN+rVV10 was typically 35 to 45% narrower than by G₀W₀ in our tests."], "structure": {"cell": {"a": 4.636, "b": 10.022, "c": 10.743, "beta": 94.39}, "sites": [["C", "2a", 0.0026, 0, 0.0446], ["C", "2a", 0.0001, 0.9324, 0.1574], ["C", "2a", 0.0154, 0.0707, 0.3755], ["C", "2a", 0.1818, 0.3244, 0.8294], ["C", "2a", 0.1788, 0.4573, 0.0567], ["C", "2a", 0.1671, 0.119, 0.4975], ["C", "2a", 0.2392, 0.007, 0.5906], ["C", "2a", 0.3627, 0.2832, 0.9308], ["C", "2a", 0.3601, 0.3469, 0.0465], ["C", "2a", 0.4569, 0.7948, 0.8432], ["H", "2a", 0.0562, 0.6565, 0.6815], ["H", "2a", 0.0167, 0.1864, 0.541], ["H", "2a", 0.1781, 0.2718, 0.7415], ["H", "2a", 0.148, 0.0833, 0.0344], ["H", "2a", 0.1705, 0.5079, 0.6089], ["H", "2a", 0.1728, 0.5076, 0.146], ["H", "2a", 0.255, 0.851, 0.8295], ["H", "2a", 0.4008, 0.6904, 0.8571], ["H", "2a", 0.4005, 0.936, 0.5631], ["H", "2a", 0.5051, 0.1986, 0.9205], ["H", "2a", 0.4331, 0.3027, 0.2428], ["H", "2a", 0.5068, 0.7398, 0.4573], ["O", "2a", 0.3037, 0.8463, 0.3583], ["O", "2a", 0.4245, 0.1846, 0.4714], ["S", "2a", 0.2553, 0.9736, 0.2847], ["F", "2a", -0.0075, 0.9387, 0.6144], ["F", "2a", 0.3421, 0.0638, 0.7018]], "relaxed_in": "r²SCAN+rVV10", "before_relaxation": {"source": "a measured one from the Crystallography Open Database", "space_group": "P2_1", "cell": {"a": 4.687, "b": 10.458, "c": 10.937, "beta": 96.07}, "sites": [["C", "2a", 0.0009, 0, 0.056], ["C", "2a", 0.0285, 0.9297, 0.1635], ["C", "2a", 0.0429, 0.0684, 0.3726], ["C", "2a", 0.1281, 0.3197, 0.8262], ["C", "2a", 0.1886, 0.4597, 0.0418], ["C", "2a", 0.1906, 0.1215, 0.4924], ["C", "2a", 0.2624, 0.0185, 0.5889], ["C", "2a", 0.3188, 0.2812, 0.9249], ["C", "2a", 0.3494, 0.3489, 0.0346], ["C", "2a", 0.4499, 0.8029, 0.8578], ["H", "2a", 0.0383, 0.6401, 0.6791], ["H", "2a", 0.0607, 0.1855, 0.5257], ["H", "2a", 0.1059, 0.2709, 0.7526], ["H", "2a", 0.1112, 0.0754, 0.0493], ["H", "2a", 0.1179, 0.5126, 0.6092], ["H", "2a", 0.2092, 0.5087, 0.1154], ["H", "2a", 0.2764, 0.8558, 0.8498], ["H", "2a", 0.3977, 0.7136, 0.8711], ["H", "2a", 0.4063, 0.957, 0.5616], ["H", "2a", 0.4312, 0.2066, 0.9172], ["H", "2a", 0.455, 0.3093, 0.2176], ["H", "2a", 0.4937, 0.728, 0.4718], ["O", "2a", 0.3577, 0.8619, 0.3648], ["O", "2a", 0.4431, 0.1837, 0.4672], ["S", "2a", 0.2852, 0.9781, 0.2879], ["F", "2a", 0.0189, 0.9563, 0.6125], ["F", "2a", 0.3656, 0.0768, 0.6965]]}}, "values": {"formation_energy_eV_per_atom": -0.356, "energy_above_hull_meV_per_atom": 221, "cohesive_energy_eV_per_atom": 4.64, "band_gap_eV": 3.7, "gap_is_direct": false, "least_direct_gap_eV": 3.85, "density_g_per_cm3": 1.56, "volume_Å3_per_atom": 9.22, "magnetic_order": "none", "covalent_groups_of_non_metals_per_formula_unit": {"C10H12F2O2S": 1}, "dimensions_of_bonding": 0, "is_polar": true, "nearest_neighbours_Å": {"H–O": 0.98, "C–H": 1.08, "C–F": 1.37, "C–C": 1.39, "O–S": 1.51}, "neighbours": {"C1, C4, C5 and C8": "1 H at 1.08 to 1.09 Å and 2 C at 1.39 to 1.40 Å (C–C–C 119 to 121°)", "C2": "2 C at 1.39 Å (121° apart) and 1 S at 1.79 Å", "C3": "2 H at 1.09 Å (109° apart), 1 C at 1.52 Å and 1 S at 1.82 Å (C–C–S 112°)", "C6": "1 H at 1.10 Å, 1 O at 1.41 Å and 2 C at 1.52 Å", "C7": "1 H at 1.09 Å, 2 F at 1.37 Å and 1 C at 1.52 Å", "C9": "3 C (2 at 1.40 and 1 at 1.50 Å)", "C10": "3 H at 1.09 Å and 1 C at 1.50 Å", "H1, H2, H3, H4, H5, H6, H7, H8, H9, H10 and H11": "1 C at 1.08 to 1.10 Å", "H12": "1 O at 0.98 Å, facing 1 O at 1.73 Å (O–H···O 163°)", "O1": "1 S at 1.51 Å", "O2": "1 H at 0.98 Å and 1 C at 1.41 Å", "S": "1 O at 1.51 Å and 2 C at 1.79 and 1.82 Å", "F1 and F2": "1 C at 1.37 Å"}, "lowest_mixture_of_other_formulas": [{"formula": "(H3O)F", "space_group": "Pnma", "share_of_atoms": 0.37, "formation_energy_eV_per_atom": -1.363, "structure_is_from": "the Materials Project"}, {"formula": "C", "share_of_atoms": 0.315}, {"formula": "CH4", "space_group": "I-43m", "share_of_atoms": 0.278, "formation_energy_eV_per_atom": -0.258, "structure_is_from": "the Materials Project"}, {"formula": "S", "share_of_atoms": 0.037}], "energy_above_that_mixture_meV_per_atom": 221}, "measured": ["Measured at 173 K: a = 4.687 Å, b = 10.458 Å, c = 10.937 Å and β = 96.07° (Asensio et al., Crystal Growth & Design, 2006; COD 4508897). The relaxed volume is 6.6% smaller. In the measured cell, the relaxed fractional coordinates put every atom but H within 0.29 Å of its measured place, and every H within 0.40 Å. A measured place of H is often rough, above all where it was found with X-rays, which hardly see H and put it too near the atom that it is bonded to."], "notes_on_the_results": {"notes": ["DFT reaches this structure both by itself and after a learned potential has taken the relaxation's first steps. No distortion of lower symmetry was looked for, except any that an order of spins or orbitals brings, so the crystal may be unstable against one.", "Its volume ends 7% smaller than in the measured structure from which it began. The calculation leaves out thermal and zero-point expansion.", "The strongest bonds, judged by their lengths, form separate C₁₀H₁₂O₂SF₂ groups, and the shortest contact between those is H–O at 1.73 Å. Between atoms other than H it is O–O at 2.68 Å.", "No moments survive from a start with parallel spins.", "The band gap is indirect, from the zone-boundary point k = (0.5, 0, 0) to Γ. The least direct gap lies at Γ. Here k is in the reciprocal axes of the conventional cell."]}, "run_times": {"relaxation_and_ground_state": ["The learned potential PET-MAD, first guess at the structure, which DFT may not use (54 atoms): 29 s on 4 vCPUs (AMD EPYC).", "r²SCAN+rVV10 single point, 2 runs (54 atoms, 20 k-points, spin-polarised): 13 to 17 s each on 16 vCPUs (AMD EPYC).", "r²SCAN+rVV10 relaxation, 3 runs (54 atoms): from 25 s (84 k-points, 2 steps) to 56 s (20 k-points, 18 steps) on 16 vCPUs (AMD EPYC), summing to 2.0 min.", "r²SCAN+rVV10 single point with band energies, 2 runs (54 atoms, 20 k-points): 11 s (bands at 10 k-points) and 37 s (bands at 75 k-points) on 16 vCPUs (AMD EPYC).", "Together these used 56 vCPU-minutes."]}}